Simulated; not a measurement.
{"molecule": "Rh(C5Me5)(cod)", "what": "The cross section and rate for the ionisation of (1,5-cyclooctadiene)(pentamethylcyclopentadienyl)rhodium by electrons, with its polarisability, in the gas", "formula": "C18H27Rh", "ligands": {"C5Me5": "pentamethylcyclopentadienyl", "cod": "1,5-cyclooctadiene"}, "about": "Each species is calculated as one molecule in vacuum, in its lowest form found. Molecules are chosen to fill series, and some have never been made.", "series": ["The ions of Rh(cod)X, in the gas", "The ions of Rh(C5Me5)L (L neutral), in the gas"], "method": {"structure": "The lowest form found of the neutral, a singlet, from starts that the learned potential OrbMol-v2 proposed. It was relaxed in ωB97X-D3(BJ), in PySCF.", "cross_section": "The binary-encounter-Bethe (BEB) model of Kim and Rudd (Phys. Rev. A 50, 3954), a formula with no fitted constant, on the binding and kinetic energies of Hartree–Fock orbitals from PySCF 2.15.1. Those are in def2-TZVP. The level with the largest share (99%) of the orbital that ωB97X-D3(BJ)'s ion lacks is moved to ωB97M-V's vertical ionisation energy, as is any that lies above that, and the others keep Hartree–Fock's energies, which are often too deep. The rates depend strongly on those levels, so they're rougher than the peak. It's the total over all the ions that a collision gives, but leaves out excitation followed by autoionisation. Orbitals of like energies are listed together. Atoms beyond Ne have that basis uncontracted, and SBKJC core potentials, after Huo and Kim (Chem. Phys. Lett. 319, 576). Ionisation from those cores is left out.", "on_G₀W₀'s_levels": "The same sum, on ωB97X-D3(BJ)'s orbitals in that basis, with their binding energies from PySCF's G₀W₀ (density-fitted, by analytic continuation), and with no level moved. Each estimates a band of the photoelectron spectrum, without spin–orbit coupling, though beyond about 20 eV a real band often breaks up into satellites. Levels that DFT puts deeper than 40 eV only keep DFT's energies, and are marked so. A level's make-up is Löwdin's, in the free atoms' orbitals.", "dipole_and_polarisability": "ωB97M-V without its VV10 term, in PySCF, with all electrons in x2c-TZVPPall and diffuse functions. The polarisability is the electronic part alone, from the dipole in small static fields."}, "checks_against_measurements": ["On 1 measured peak cross section of a transition metal's compound, BEB on Hartree–Fock's levels is off by 0.30 Å² (2.0%), but that is too few to judge. BEB on G₀W₀'s levels is off by 9.7%.", "The rates, and the cross sections away from the peak, aren't checked.", "On 23 measured first photoelectron bands of transition metals' compounds (mostly closed shells), G₀W₀ is off by a mean of 0.25 eV (2.6%) and at most 0.7 eV, which passes the limit of 5% that was set beforehand. Their deeper levels aren't checked.", "On 16 measured polarisabilities (of hydrides, halides, three metallocenes and OsO4), ωB97M-V is off by a mean of 0.31 Å³ (3.6%), which passes the limit of 6% that was set beforehand, as do its trends. It had no case like this one, so this counts as unchecked."], "vertical_ionisation_energy_eV": {"ωB97M-V": 6.46, "PBE0-D3(BJ)": 6.31, "r²SCAN-D4": 6.24, "B2GP-PLYP-D3(BJ)": 6.42}, "Hartree–Fock_orbitals_[binding_eV,kinetic_eV,electrons]": [[6.7, 38.0, 2, "moved to the ionisation energy"], [8.2, 32.8, 2], [9.7, 42.3, 2], [10.1, 65.8, 2], [10.3, 52.7, 4], [10.5, 52.7, 2], [10.9, 63.8, 2], [12.1, 35.2, 4], [12.9, 36.3, 8], [13.1, 30.3, 2], [13.7, 34.1, 4], [14.0, 38.2, 4], [14.2, 29.0, 2], [14.8, 27.5, 8], [15.2, 34.5, 2], [15.5, 26.5, 6], [15.7, 27.2, 2], [15.9, 30.1, 4], [16.6, 26.3, 6], [17.1, 31.6, 2], [18.1, 28.9, 2], [18.7, 30.2, 2], [18.9, 33.9, 4], [20.2, 35.1, 2], [21.7, 36.4, 2], [22.9, 40.2, 4], [24.2, 37.1, 2], [25.1, 38.1, 2], [26.1, 35.6, 6], [28.2, 37.7, 8], [30.1, 35.3, 2], [32.0, 37.7, 2], [63.7, 64.8, 6], [101.2, 43.3, 2], [305.3, 435.9, 36]], "BEB_cross_section_Å²": {"8 eV": 0.517, "10 eV": 1.56, "12 eV": 3.4, "15 eV": 7.58, "20 eV": 17.7, "30 eV": 32.9, "50 eV": 45.8, "70 eV": 48.6, "100 eV": 47.5, "200 eV": 37.8, "500 eV": 22.2, "1000 eV": 13.5}, "its_peak": {"eV": 75, "Å²": 48.7}, "BEB_rate_coefficient_for_Maxwellian_electrons_m³_per_s": {"kT = 2 eV": {"value": 2.2e-15, "with_the_methods'_highest_and_lowest_ionisation_energies": [2.2e-15, 2.5e-15]}, "kT = 3 eV": {"value": 1.3e-14, "with_the_methods'_highest_and_lowest_ionisation_energies": [1.3e-14, 1.3e-14]}, "kT = 5 eV": {"value": 7e-14, "with_the_methods'_highest_and_lowest_ionisation_energies": [7e-14, 7.1e-14]}, "kT = 10 eV": {"value": 3.4e-13, "with_the_methods'_highest_and_lowest_ionisation_energies": [3.4e-13, 3.4e-13]}}, "on_G₀W₀'s_levels": {"G₀W₀_levels_[binding_eV,kinetic_eV,electrons,make-up]": [[6.5, 40.9, 2, "75% C 2p"], [7.5, 68.5, 2, "83% Rh 4d"], [7.9, 34.3, 2, "85% C 2p"], [7.9, 63.5, 2, "63% Rh 4d, 27% C 2p"], [8.4, 61.2, 2, "70% Rh 4d, 25% C 2p"], [9.1, 44.5, 2, "63% C 2p, 25% Rh 4d"], [9.3, 52.2, 2, "46% Rh 4d, 44% C 2p"], [9.6, 42.7, 2, "60% C 2p, 21% H 1s"], [10.9, 36.2, 4, "72% C 2p, 26% H 1s"], [11.6, 38.7, 6, "77% C 2p"], [11.9, 31.2, 4, "64% C 2p, 32% H 1s"], [12.3, 34.2, 4, "72% C 2p, 22% H 1s"], [12.7, 38.7, 4, "77% C 2p"], [13.2, 30.8, 2, "62% C 2p, 35% H 1s"], [13.5, 34.0, 2, "81% C 2p"], [13.8, 28.2, 8, "63% C 2p, 34% H 1s"], [14.2, 27.7, 6, "67% C 2p, 29% H 1s"], [14.4, 27.4, 2, "66% C 2p, 26% H 1s"], [14.6, 31.3, 4, "65% C 2p, 25% H 1s"], [15.0, 27.2, 6, "70% C 2p, 21% H 1s"], [15.3, 31.1, 2, "71% C 2p"], [16.1, 30.7, 2, "51% C 2p, 29% H 1s"], [16.6, 27.3, 2, "59% C 2p, 26% H 1s"], [16.8, 34.1, 4, "68% C 2p"], [17.6, 35.8, 2, "45% C 2p, 28% C 2s"], [19.0, 37.4, 2, "41% C 2p, 31% C 2s"], [19.9, 41.3, 4, "41% C 2s, 34% C 2p"], [20.9, 38.0, 2, "45% C 2s, 32% C 2p"], [21.5, 38.8, 2, "46% C 2s, 34% C 2p"], [22.7, 36.5, 6, "48% C 2s, 27% H 1s"], [23.7, 38.9, 4, "62% C 2s"], [24.1, 38.1, 4, "60% C 2s, 23% C 2p"], [25.3, 35.8, 2, "68% C 2s"], [26.7, 38.3, 2, "68% C 2s, 22% C 2p"], [56.0, 65.2, 6, "98% Rh 4p", "DFT's"], [89.4, 43.9, 2, "95% Rh 4s", "DFT's"], [279.4, 435.5, 36, "99% C 1s", "DFT's"]], "BEB_cross_section_Å²": {"8 eV": 0.574, "10 eV": 2.68, "12 eV": 5.49, "15 eV": 12.0, "20 eV": 24.7, "30 eV": 42.4, "50 eV": 55.9, "70 eV": 58.2, "100 eV": 56.1, "200 eV": 44.0, "500 eV": 25.6, "1000 eV": 15.4}, "its_peak": {"eV": 70, "Å²": 58.2}, "BEB_rate_coefficient_for_Maxwellian_electrons_m³_per_s": {"kT = 2 eV": 3.4e-15, "kT = 3 eV": 1.9e-14, "kT = 5 eV": 9.9e-14, "kT = 10 eV": 4.5e-13}, "agreement": "Its first level, at 6.49 eV, is within 1% of ωB97M-V's vertical ionisation energy. Its peak is 20% above that on Hartree–Fock's levels, and its rate at kT = 3 eV is 50% above theirs."}, "in_ωB97M-V": {"dipole_moment_D": 1.2, "mean_polarisability_Å³": 34.9}, "atoms_in_ωB97X-D3(BJ)_Å": "Rh 0.000 0.000 0.000; C 2.005 -0.619 2.648; C 1.725 -0.866 1.195; C 0.987 -1.937 0.638; C 0.334 -3.066 1.379; C 0.997 -1.778 -0.805; C 0.380 -2.741 -1.777; C 1.817 -0.649 -1.136; C 2.206 -0.199 -2.514; C 2.205 -0.043 0.102; C 3.100 1.151 0.263; H 2.995 -1.012 2.936; H 1.998 0.456 2.880; H 1.252 -1.102 3.289; H 0.995 -3.949 1.420; H -0.601 -3.379 0.892; H 0.091 -2.780 2.413; H -0.599 -3.097 -1.424; H 0.230 -2.274 -2.761; H 1.023 -3.626 -1.922; H 1.423 -0.440 -3.248; H 2.363 0.889 -2.548; H 3.140 -0.683 -2.850; H 2.811 1.754 1.137; H 4.149 0.841 0.407; H 3.062 1.803 -0.621; C -2.219 1.476 -1.503; C -1.145 2.523 -1.173; C -0.247 2.078 -0.032; C -0.711 1.567 1.211; C -2.194 1.453 1.561; C -2.747 0.061 1.223; C -2.008 -0.579 0.061; C -1.737 0.063 -1.179; H -2.482 1.537 -2.571; H -3.153 1.682 -0.957; H -1.599 3.510 -0.959; H -0.502 2.665 -2.056; H 0.735 2.567 -0.023; H -0.038 1.687 2.069; H -2.759 2.240 1.037; H -2.333 1.657 2.635; H -2.612 -0.599 2.096; H -3.837 0.097 1.030; H -2.071 -1.674 0.040; H -1.602 -0.592 -2.048", "run_times": ["ωB97X-D3(BJ) relaxations of a neutral species, with its vibrations, and its single points in four functionals and with spin–orbit coupling, and its ions at that structure, its Hartree–Fock orbitals and its dipole in small fields, in PySCF (46 atoms): 6,083 s on 32 vCPUs (AMD EPYC).", "ωB97X-D3(BJ) single points of a neutral and its cation, with the neutral's Hartree–Fock orbitals and G0W0 levels, in PySCF (46 atoms): 5,542 s on 60 vCPUs (AMD EPYC)."]}